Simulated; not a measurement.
{"fragment": "Rh(C2H4)Cp", "formula": "RhC7H9", "abbreviations": {"Cp": "cyclopentadienyl, C5H5"}, "face": "Rh(211)", "about": "Part of a network of reactions for the thermal atomic layer deposition of Rh on itself. The slab was cut from the crystal at rev-vdW-DF2's lattice (a = 3.811 Å), and is 8.4 Å thick, with its lowest 50% of atoms held. It has (111) terraces three atoms wide, between (100) steps. In rev-vdW-DF2's tests of this slab with Cl, CO and an adatom, a finer k-mesh than the energies' moved an energy of adsorption by up to 0.02 eV (1.3%), a wider cell (where the site was the same) by 0.006 eV (0.4%), and more held layers by 0.03 eV (1.7%), where the percentages are of those energies' mean size. The clean slab has no moment in rev-vdW-DF2, but r²SCAN+rVV10 has a magnetic state that is 2 meV an atom lower, which isn't used.", "method": "Plane-wave PAW DFT. rev-vdW-DF2 made the structures and vibrations, from starts that learned potentials proposed, and r²SCAN+rVV10, optB88-vdW and RPBE are single points on those structures. optB88-vdW is close kin to rev-vdW-DF2, so their agreement shows little, and RPBE has no dispersion, so it binds large fragments too weakly. A star marks what is adsorbed. Each fragment is alone in its cell on a clean face, where a film that grows is crowded and rough. Energies are electronic, with no zero-point energy unless they say so. The slab is Rh72, with its lowest 36 atoms held, in a cell of 1.07 nm² by 25 Å, with a dipole correction. Its k-mesh is 2×2 shifted for structures and 3×3 for energies, which are extrapolated from a Gaussian smearing of 0.2 eV. Each energy had a search for lower electronic states. rev-vdW-DF2's also tested for a magnet, and the other methods have spin only where it found one. Free molecules and solids were relaxed in rev-vdW-DF2 too, in cells and meshes of their own, and each method has one cutoff for them and the slab. Atoms count as bonded within 1.22 times the sum of their covalent radii plus 0.1 Å, and hollows of different stacking aren't told apart. Wavenumbers are with the slab held still, so by the reduced mass the stretch of a bond to one of its atoms is too low, by up to about half where that atom is much the lighter.", "search": "The learned potential PET-MAD relaxed 112 starts, which were made by docking it at random sites. It then tried 96 changes to the lowest. Another learned potential relaxed 144 more starts. DFT relaxed 5 of the proposed structures.", "known_errors": ["Against 9 binding energies of H, O and small molecules on Ru, Rh and Ir, derived from measurements, the mean absolute error was 0.33 eV (29% of the mean size) in rev-vdW-DF2, 0.49 (43%) in r²SCAN+rVV10, 0.33 (29%) in optB88-vdW and 0.29 (25%) in RPBE. In rev-vdW-DF2, all of them were too strong. RPBE's error is mostly that of NH₃ and two alkanes, which it binds too weakly or not at all. In rev-vdW-DF2, 7 differences between them of over 0.2 eV (0.61 on average) were 25% off, and 100% had the right sign. So rev-vdW-DF2 missed our pass mark (0.2 eV and 25%, with differences under 50% off and 85% right in sign). Trends between faces are barely tested. No measured case had a halogen, a precursor or a large ligand, or was on Mo or a compound.", "In all 26 whole reactions that were checked against tabulated enthalpies (of metal halides, carbonyls and RuO₄), all four methods put the way from the gaseous precursor to the film too far uphill, by a mean 1.6 to 1.9 eV a molecule (47% to 57% of the mean size). Their spread doesn't show this error, and how it's shared among the steps is unknown.", "A random 75 early fragments were searched again, about three times as hard and from another seed. In rev-vdW-DF2 that found a state over 0.1 eV lower (3% of a mean formation energy) in 6 of them, by at most 0.8 eV. The larger ones among them had had about 50 to 65 starts on PET-MAD, where later ones have 112."], "first_starts_that_became_something_else_on_PET-MAD": {"Rh(Cp)* + C2H4*": 9, "RhH(cyclo[CCHCHCHCH])(C2H4)*": 3, "Rh(cyclo[CCHCHCHCH])(C2H4)* + H*": 2, "RhH(CH2CH)(Cp)*": 2, "others": 1}, "formation_energy_eV": {"reaction": "Rh(solid) + 7 CH4(g) → Rh(C2H4)(Cp)* + 9.5 H2(g)", "rev-vdW-DF2": 5.27, "r²SCAN+rVV10": 5.78, "optB88-vdW": 5.3, "RPBE": 7.87, "range": "2.60 eV, 43% of their mean size (0.51 eV without RPBE)", "signs": "agree"}, "in_rev-vdW-DF2": {"bonded": "Rh to 5 Rh; C to 1 Rh (×4)", "bonds_to_the_slab_Å": {"Rh1–Rh(s)": [2.65, 2.67, 2.71, 2.77, 2.78], "C10–Rh(s)": [2.19], "C12–Rh(s)": [2.23], "C14–Rh(s)": [2.17], "C16–Rh(s)": [2.21]}, "own_bonds_Å": {"Rh1–C2": 2.19, "Rh1–C5": 2.2, "C2–C5": 1.4, "Rh1–C8": 2.14, "C8–C10": 1.48, "C10–C12": 1.43, "C12–C14": 1.48, "C8–C16": 1.47, "C14–C16": 1.44}, "bader_charge_e": -0.04, "bader_charges_e": {"Rh1": 0.22, "C2": -0.1, "C5": -0.09, "C8": -0.08, "C10": -0.09, "C12": -0.1, "C14": -0.09, "C16": -0.09}, "work_function_eV": {"clean": 5.15, "with_it": 4.23}, "d_band_centre_of_the_bonded_atoms_when_clean_eV": -1.76, "largest_move_of_a_slab_atom_Å": 0.17, "wavenumbers_cm-1": "65 92 113 126 129 135 164 194 218 307 322 343 366 402 568 584 605 755 756 765 766 774 819 863 878 892 911 916 932 951 984 1027 1042 1151 1206 1227 1262 1289 1340 1363 1396 1477 2907 2972 3045 3066 3076 3086 3092 3097 3103", "poses_and_their_eV_above_it_on_the_structures_mesh": [["Rh to 5 Rh; C to 1 Rh (×4)", 0.0], ["Rh to 5 Rh; C to 1 Rh (×4)", 0.02], ["Rh to 5 Rh; C to 2 Rh; H to 1 Rh; C to 1 Rh (×3)", 0.03], ["Rh to 5 Rh; C to 2 Rh; H to 1 Rh; C to 1 Rh (×2)", 0.16]], "structure_Å": "Rh1 0.00 0.00 0.91; C2 1.31 0.99 2.36; H3 0.71 1.17 3.26; H4 1.78 1.88 1.93; C5 1.84 -0.28 2.09; H6 2.72 -0.38 1.43; H7 1.70 -1.12 2.76; C8 -0.88 -1.00 2.59; H9 -0.45 -0.51 3.47; C10 -0.57 -2.42 2.33; H11 0.28 -2.93 2.78; C12 -1.76 -3.08 1.89; H13 -1.95 -4.15 1.98; C14 -2.85 -2.08 1.88; H15 -3.90 -2.36 1.97; C16 -2.30 -0.82 2.30; H17 -2.89 0.01 2.70; Rh(s) -1.06 0.87 -1.38; Rh(s) 1.04 -0.84 -1.38; Rh(s) 1.35 1.71 -0.70; Rh(s) -0.43 -2.64 0.16; Rh(s) -2.51 -0.86 0.11"}, "notes_on_the_results": {"doubts": ["It has a ring that lies on the slab, and holds its Rh by only one carbon, so it's well on the way to splitting."]}, "run_times": ["a search for a fragment's poses with the learned potential PET-MAD (89 atoms): 980 s on 16 vCPUs (AMD EPYC).", "relaxations with a learned potential, and not DFT (89 atoms): 27 s on one shared H100.", "rev-vdW-DF2 relaxation of a slab, 6 runs (72 to 89 atoms): 34 to 686 s each on 16 vCPUs (AMD EPYC, Intel Xeon).", "rev-vdW-DF2 single point on a slab, with a search for lower electronic states, 3 runs (72 to 89 atoms): 25 to 1,039 s each on 16 vCPUs (AMD EPYC, Intel Xeon).", "r²SCAN+rVV10 single point on a slab, with a search for lower electronic states, 2 runs (72 to 89 atoms): 122 to 179 s each on 16 vCPUs (AMD EPYC).", "optB88-vdW single point on a slab, with a search for lower electronic states, 2 runs (72 to 89 atoms): 38 to 108 s each on 16 vCPUs (AMD EPYC, Intel Xeon).", "RPBE single point on a slab, with a search for lower electronic states, 2 runs (72 to 89 atoms): 29 to 48 s each on 16 vCPUs (AMD EPYC).", "rev-vdW-DF2 force constants of an adsorbate by finite differences in the DFT code, 3 runs (89 atoms): 692 to 928 s each on 16 vCPUs (AMD EPYC, Intel Xeon)."]}